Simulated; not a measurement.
{"formula": "Na2Ge3P3", "space_group": "C2/m", "property": "self-trapping of a carrier as a small polaron", "of": {"carrier": "hole"}, "method": {"name": "r²SCAN supercell at one k-point, searched from several distortions in PBEsol, with the carrier's self-interaction avoided by taking its energy from an orbital of the distorted, neutral cell and its forces from a run with a twentieth of it", "program": "VASP 6.6.1, with our DFT code for the permittivities", "known_error": "In 34 cases in oxides and halides, of which only three were free holes, it agreed with measurement on whether a carrier traps itself."}, "notes": ["Only a few of the crystal's bonds and sites were distorted, so a trap elsewhere isn't ruled out.", "The remaining notes are on the crystal's structure and ground state.", "The gap in r²SCAN is typically 20 to 30% too narrow, by our tests."], "values": {"trapping_energy_eV": 0.0}, "structure": {"cell": {"a": 17.614, "b": 3.615, "c": 11.374, "beta": 93.06}, "sites": [["Na", "4i", 0.1531, 0, 0.0345], ["Na", "4i", 0.1674, 0, 0.3608], ["Ge", "4i", 0.01, 0, 0.207], ["Ge", "4i", 0.0433, 0, 0.5885], ["Ge", "4i", 0.3273, 0, 0.2376], ["P", "4i", 0.2522, 0, 0.804], ["P", "4i", 0.373, 0, 0.4373], ["P", "4i", 0.4356, 0, 0.1288]], "relaxed_in": "r²SCAN", "starting_structure": "a calculated one from the Open Quantum Materials Database"}, "ground_state": {"method": "r²SCAN", "program": "our DFT code", "energy_above_hull_meV_per_atom": 0, "magnetic_order": "none"}, "notes_on_the_results": {"notes": ["The supercell has 48 atoms, and its images lie 10.3 Å apart. In that cell, at one mean-value k-point, away from Γ, VASP relaxed seven starting distortions with PBEsol, in which none bound the hole, and then the likeliest of them with r²SCAN. In r²SCAN, at that k-point, the undistorted cell's highest filled orbital is 54% on Ge and 46% on P, counting only what lies within spheres about the atoms.", "No self-trapped hole was found. From the likeliest starting structure it spread too far to count as localised in both functionals, even when the forces that it exerts on the atoms were artificially increased. So the trapping energy is given as 0. A large polaron, wider than the cell, isn't ruled out.", "A starting distortion around a single atom was calculated for Ge and P, and for no other element. A lower state may have been missed, since the starting structures covered one of the three sites of P."]}, "run_times": {"this_property": ["Our DFT code, r²SCAN single point (16 atoms, 48 k-points): 19 s on 4 vCPUs (Intel Xeon).", "Our DFT code, r²SCAN DFPT Γ-point phonons, permittivity and Born charges with their ground state (16 atoms, 60 k-points, further k-points of its own for the field's response): 80 s on 16 vCPUs (AMD EPYC).", "pydefect, finite-size charge corrections, 2 runs: 2 s each on 4 vCPUs (AMD EPYC)."]}}